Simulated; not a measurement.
{"formula": "LaInO3", "space_group": "Pnma", "property": "lattice thermal conductivity", "of": {"temperature_K": 600}, "method": {"name": "the phonons' Boltzmann equation with three-phonon, four-phonon and isotope scattering, and wave-like tunnelling between branches, on forces from r²SCAN", "program": "The DFT code, phono3py 4.13 and FourPhonon 1.3, with our own scripts for the force constants", "known_error": "In our test of r²SCAN near 300 K on 7 crystals with such strongly damped phonons, it was typically a factor of 1.4 from the measured value, and mostly too low."}, "notes": ["The conductivity is a mean over directions, for the perfect lattice as it is at 0 K, whether or not that survives to this temperature.", "The force constants were fitted to the forces in 70 randomly displaced supercells, with Born charges found by perturbation theory with r²SCAN.", "The strongest bonds set the cubic forces' share, which says little of a loosely held atom.", "The carriers' medians are weighted by the heat that each mode carries, and that of the free path needn't be the product of the other two. These medians follow whichever modes still carry the heat, so more scattering can raise them.", "Branches are counted from the lowest at each wavevector.", "The phonons' mesh has 315 wavevectors, and a listed mode's share of the heat is that of all its equivalent wavevectors together. The modes nearest Γ also stand for the longer waves that the mesh misses, so their shares, and those of the lowest frequencies, depend on the mesh. The four-phonon rates are sampled at random, so the lifetime and share of a mode that is scattered mostly that way can be far off.", "Tunnelling between branches is in the conductivity, and is left out of the shares of the heat and of the medians. Tunnelling isn't calculated again for any figure in grains, with one isotope or without four-phonon scattering.", "The grains' walls are taken to scatter every phonon.", "Wavevectors q are in the reciprocal axes of the conventional cell.", "The remaining notes are on the crystal's structure and ground state.", "The gap in r²SCAN is typically 20 to 30% too narrow, by our tests."], "caution": "Some of these results are doubtful; see the notes after them.", "values": {"conductivity_W_per_m_K": 2.1, "conductivity_by_axis_W_per_m_K": {"a": 2.2, "b": 2.1, "c": 2.2}, "isotopically_pure_conductivity_W_per_m_K": 2.1, "conductivity_in_100_nm_grains_W_per_m_K": 1.8, "lattice_thermal_diffusivity_mm2_per_s": 0.76, "isochoric_heat_capacity_MJ_per_m3_K": 2.8, "heat_carriers": {"median_free_path_nm": 16, "median_speed_km_per_s": 2.6, "median_lifetime_ps": 4.9, "percent_of_heat_capacity_that_carries_half_the_heat": 0.46}, "frequency_below_which_heat_is_carried_cm-1": {"50%": 55, "90%": 266}, "percent_of_heat_by_frequency_cm-1": {"0 to 50": 46, "50 to 100": 28, "100 to 150": 8, "150 to 200": 5, "200 to 250": 3, "250 to 300": 2, "300 to 350": 2, "350 to 400": 1, "400 to 450": 2, "over 450": 4}, "percent_of_heat_by_branch": {"1": 21, "2": 21, "3": 28, "4": 2, "5": 1, "6": 0, "7 to 60": 27}, "modes_that_carry_the_most_heat": [{"branch": 3, "at": "q = (1/7, 0, 0)", "equivalent_wavevectors": 2, "frequency_cm-1": 46, "speed_km_per_s": 5.4, "lifetime_ps": 16, "percent_of_heat": 5.7}, {"branch": 3, "at": "q = (0, 0, 1/9)", "equivalent_wavevectors": 2, "frequency_cm-1": 38, "speed_km_per_s": 5.7, "lifetime_ps": 16, "percent_of_heat": 4.7}, {"branch": 3, "at": "q = (1/7, 1/5, 0)", "equivalent_wavevectors": 4, "frequency_cm-1": 66, "speed_km_per_s": 5.3, "lifetime_ps": 6.3, "percent_of_heat": 3.6}, {"branch": 3, "at": "q = (0, 1/5, 0)", "equivalent_wavevectors": 2, "frequency_cm-1": 44, "speed_km_per_s": 5.2, "lifetime_ps": 10, "percent_of_heat": 3.4}, {"branch": 3, "at": "q = (0, 1/5, 1/9)", "equivalent_wavevectors": 4, "frequency_cm-1": 57, "speed_km_per_s": 5.2, "lifetime_ps": 6.5, "percent_of_heat": 3.4}, {"branch": 1, "at": "q = (0, 0, 1/9)", "equivalent_wavevectors": 2, "frequency_cm-1": 19, "speed_km_per_s": 2.9, "lifetime_ps": 38, "percent_of_heat": 2.8}, {"branch": 3, "at": "q = (1/7, 0, 1/9)", "equivalent_wavevectors": 4, "frequency_cm-1": 60, "speed_km_per_s": 5.5, "lifetime_ps": 4.7, "percent_of_heat": 2.7}, {"branch": 2, "at": "q = (1/7, 0, 0)", "equivalent_wavevectors": 2, "frequency_cm-1": 26, "speed_km_per_s": 3.2, "lifetime_ps": 18, "percent_of_heat": 2.3}], "heat_capacity_weighted_anharmonic_linewidth_percent_of_frequency": 7.8, "cubic_forces_at_classical_thermal_displacements_percent_of_harmonic": 24, "four_phonon_percent_of_heat_carrying_phonons_scattering": 20, "tunnelling_percent_of_conductivity": 29}, "structure": {"cell": {"a": 5.949, "b": 8.252, "c": 5.734}, "sites": [["La", "4c", 0.0533, 0.25, 0.4845], ["In", "4a", 0, 0, 0], ["O", "4c", 0.4552, 0.25, 0.6129], ["O", "8d", 0.1984, 0.5598, 0.6961]], "relaxed_in": "r²SCAN", "starting_structure": "a measured one from the Crystallography Open Database"}, "ground_state": {"method": "r²SCAN", "program": "dft", "energy_above_hull_meV_per_atom": 0, "magnetic_order": "none"}, "notes_on_the_results": {"notes": ["The conductivity would be 20% higher without four-phonon scattering, and unchanged in the relaxation-time approximation.", "Our own correction for the longest sound waves, which phono3py's mesh samples poorly, gives 13% of the conductivity.", "At 600 K its phonons are strongly damped. Heat then also shifts their frequencies, which is left out, and can change the value by a third or more.", "A separate calculation of its harmonic spectrum, by frozen waves, found no imaginary mode at its own wavevectors.", "The remaining notes are on the crystal's structure and ground state.", "Only estimates put some other structures of this formula higher, so one may still be lower. They rest partly on a stored DFT result in the DFT code's r²SCAN, and partly on structures that a learned potential relaxed, and DFT didn't."]}, "run_times": {"this_property": ["Drawing of randomly displaced supercells: 2 s on 4 vCPUs (AMD EPYC).", "r²SCAN single point, 18 runs: from 20 s (60 atoms, 4 k-points) to 3.8 min (100 atoms, 4 k-points) on 4 vCPUs, summing to 17 min.", "r²SCAN single point, 56 runs: from 11 s (80 atoms, 3 k-points) to 74 s (100 atoms, 2×2×2 k-mesh) on 16 vCPUs, summing to 23 min.", "r²SCAN DFPT permittivity and Born charges with their ground state (20 atoms, 36 k-points, 144-point k-mesh for the field's response in a reduced basis): 1.7 min on 16 vCPUs (AMD EPYC).", "phono3py and FourPhonon, phonon Boltzmann transport with three-phonon scattering and randomly sampled four-phonon processes, after a fit of force constants to given forces (20 atoms, 315 three-phonon q-points): 3.6 min on 16 vCPUs (AMD EPYC).", "Together these used 8.7 vCPU-hours."]}}